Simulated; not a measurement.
{"formula": "LaPdO3", "space_group": "R-3c", "property": "optical response and colour of a metal", "method": {"name": "r²SCAN", "program": "dft", "known_error": "In our tests on 21 metals, its reflectance near 633 nm missed the measured one by 4 percentage points in the median, but by 19 to 28 in copper, TiN and AuAl₂, and in an earlier test by 38 in VN."}, "notes": ["The spectrum is that of independent particles, without local fields or spin–orbit coupling. The free electrons' damping isn't calculated, but taken as 0.1 eV. The transitions between bands are smeared by 0.1 eV, and their lifetimes, which would smooth peaks and dips, are left out.", "A reflectance is a flat surface's at normal incidence, and the colour is that of its mirror reflection in daylight. They and ε are means over polarisations. The film is free-standing and has that mean ε, and the sunlight is AM1.5G. The sphere is far smaller than the wavelength, and a value for a range is a mean over photon energy.", "These are the figures of the magnetic order that is given, and can change much with that order. The plasma energy and colour can be far off if the moments are false. r²SCAN misplaces the f levels of La, so the transitions from or to them are unreliable.", "The lowest plasmon is taken as the first energy at which ε₁ rises through zero with an ε₂ under 2, or under 5 if that zero is sharp. The strongest peak of energy loss can lie far higher. Over 8 eV ε₁ often grazes zero, so the plasmon can be many eV wide, and another zero could have counted. Its energy hasn't been tested against measurement.", "The remaining notes are on the crystal's structure and ground state.", "Without a U, r²SCAN can turn an insulating oxide or halide with moments into a metal.", "r²SCAN can give a metal moments that are too large, or that the real one lacks, and can choose the wrong order."], "caution": "The crystal's structure or ground state is in some doubt; see the notes after the results.", "structure": {"cell": {"a": 5.794, "c": 13.262}, "sites": [["La", "6a", 0, 0, 0.25], ["Pd", "6b", 0, 0, 0], ["O", "18e", 0.4116, 0, 0.25]], "relaxed_in": "r²SCAN", "starting_structure": "a calculated one from the Alexandria database"}, "values": {"unscreened_plasma_energy_of_free_electrons_eV": 3.58, "least_unscreened_plasma_energy_over_polarisations_eV": 3.48, "polarisation_of_plasmon_and_onset": "none, as they are those of the mean ε", "lowest_plasmon_eV": 12.0, "interband_onset_eV": null, "reflectance_percent": {"450 nm": 18, "550 nm": 33, "633 nm": 38, "650 nm": 39}, "permittivity_at_633_nm": {"ε1": 0.17, "ε2": 8.2}, "interband_ε2": {"0.5 eV": 7.4, "0.75 eV": 5.6, "1 eV": 4.2, "1.25 eV": 4.5, "1.5 eV": 7.7, "2 eV": 7.6, "3 eV": 3.3, "5 eV": 3.4}, "colour_CIELAB": {"L*": 64, "a*": 1, "b*": 23, "C*": 23}, "sunlight_absorbed_by_an_opaque_piece_percent": 63, "daylight_through_a_10_nm_film_percent": 57, "width_of_hyperbolic_range_eV": 0.0, "absorption_of_a_small_sphere_in_water_um2_per_um3": {"400 to 700 nm": 25, "700 to 1350 nm": 13}, "mean_interband_ε2_from_800_to_2500_nm": 5.5}, "ground_state": {"method": "r²SCAN", "program": "dft", "energy_above_hull_meV_per_atom": 62, "magnetic_order": "ferromagnetic", "kind_of_order_is_decided_in_this_method": false}, "notes_on_the_results": {"notes": ["The free electrons' plasma energy is 3.58 eV (3.6 across c and 3.5 along c). The mean ε₁ first rises through zero at 1.15 eV, but with an ε₂ of 4.8 that is too damped to count as a plasmon. With such a loss a zero counts only if its width is under a fifth of its energy, and this one's width is 0.39 eV. The lowest zero that is sharp, or has little loss, is the plasmon at 12.00 eV.", "Up to 8 eV, the mean ε₂ of the transitions between bands has local peaks of 10 at 1.7 eV and 4.0 at 3.4 eV. It is already over 1 at 0.3 eV, the lowest energy that is looked at, so no onset is given. A clear window, in which it stays under 1 just above the plasmon, is looked for only where the plasmon lies under 5 eV.", "At 633 nm, depending on the polarisation, it reflects 40% across c and 36% along c, a contrast of 4 points.", "Between 0.5 and 5 eV, a small sphere of it in water absorbs with its most prominent peak at 2.33 eV, where its cross-section for each volume is 33 μm² per μm³ and ε is 0.18 + 4.5i. The sphere's plasmon needs ε₁ near −3.5 and a small ε₂.", "From 1.96 eV to 2.23 eV, ε₁ is negative for one polarisation and positive for another, and that is the widest of several such stretches. But to count as hyperbolic it has to be larger in size than ε₂ in both, and no such range is 0.05 eV wide. Within that stretch it comes nearest at 2.14 eV, where ε is −0.24 + 6.9i across c and 0.22 + 6.2i along c.", "The remaining notes are on the crystal's structure and ground state.", "Another structure of this formula, a measured one (COD 4123966) in space group Pnma, lies 20 meV per atom below the crystal.", "The magnetic order is undecided, since the lowest states are too close to rank with confidence."]}, "run_times": {"this_property": ["r²SCAN single point with independent-particle optics (10 atoms, 9×9×9 k-mesh, 123 bands, k·p interpolation between the k-points, spin-polarised): 49 s on 16 vCPUs (Intel Xeon)."]}}